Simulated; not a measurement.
{"material": "amorphous SnO₂ on GaN", "family": "amorphous insulators on GaN and silicon carbide", "design": {"channel": "GaN", "host": "Sn", "guest": null, "share": 0.5, "nitrogen": 0}, "what": "band alignment of amorphous SnO₂ on GaN(0001)", "method": "The line-up is the mean of 10 stacks in r²SCAN, and the insulator's edges are the median of 6 vibrating cells in dielectric-dependent PBE0. All were quenched with the learned potential PET-MAD. The channel's edges are HSE06's, with spin–orbit coupling. The code is our DFT code, but for the channel's lattice and spin–orbit shift and the permittivity, which are VASP's. The interfaces are abrupt, with no interlayer. A stack has a gap if r²SCAN gives it over 0.3 eV at its one k-point. The others are averaged in, and the barriers are unsound if they are the majority. The optical permittivity is from r²SCAN in VASP.", "check_against_measurements": {"summary": "Barriers for holes were compared with 18 photoemission values from three groups, mostly of simple oxides on GaN. A change of insulator within one group's values was 0.63 eV off, against 1.03 eV for predicting no change, but among the metal oxides alone it was hardly better than predicting no change. Barriers for electrons failed the same check (1.6 eV off, no better than no change), and oxynitrides, the interface's own dipole and the other properties are unchecked.", "properties": {"barrier for holes": {"bar": "missed, with an error in a change of 0.63 eV, where 0.5 was allowed and predicting no change gives 1.03", "least_change_taken_as_resolved": "0.65 eV"}}, "failed": {"barrier for electrons": "an error in a change of 1.63 eV, against a bar of 0.50 and 1.60 for predicting no change"}}, "known_limit": "Against 12 measured cases on GaN and SiC, ten of this method's conduction edges were within about 0.8 eV, as often high as low. MgO's was about 3 eV too low, and that of an oxide of Al and Ti 1.5 eV too high. So a change in the barrier for electrons between insulators was no better than predicting none.", "caveats": ["By our own rule, a cell is partly crystallised if its cations' strongest Bragg peak is over half a perfect crystal's. Glassy ones have 0.15 to 0.4 of it, and some lie between.", "The hybrid's gaps of these glasses can miss those of real films by about 2 eV either way. Silica's is 9.9 eV against a measured 8.9 (Afanas'ev and Stesmans, 2000), and MgO's barriers on GaN are 2.3 eV for holes and 0.1 for electrons, against a measured 1.2 and 2.8 (Supardan and colleagues, 2019)."], "percent_of_stacks_with_a_gap": 100.0, "channel_gap_ev": 3.154, "values": {"electron_barrier_ev": -1.19, "hole_barrier_ev": 0.924, "insulator_gap_ev": 2.888, "density_g_cm3": 6.07, "optical_permittivity": 4.115}, "standard_errors_of_sampling": {"electron_barrier_ev": 0.106, "hole_barrier_ev": 0.112, "insulator_gap_ev": 0.05, "density_g_cm3": 0.059, "optical_permittivity": 0.047}, "partly_crystallised_but_counted_with_the_rest": {"stacks": "0 of 10", "cells_of_the_glass": "0 of 6"}, "definitions": "The barrier for holes is the channel's valence edge less the insulator's, and that for electrons is the insulator's conduction edge less the channel's. By our own rule, the glass's valence edge passes over one filled level for every 20 anions, which in oxides usually puts it 0.2 to 0.7 eV under the highest, and with nitrogen can put it further. Its conduction edge passes over up to as many empty levels that are spread over fewer than ten atoms.", "run_times": ["r²SCAN and HSE06 on the channel's crystal in our DFT code (4 atoms): 11 s on 16 vCPUs (Intel Xeon).", "melt, quench and vibrations of the glass with PET-MAD, 6 runs (111 atoms): 838 to 2,584 s each on 4 vCPUs (AMD EPYC, Intel Xeon).", "r²SCAN relaxation of the glass in our DFT code, 6 runs (111 atoms): 96 to 337 s each on 16 vCPUs (AMD EPYC).", "levels of the glass in our DFT code, once with HSE06 and twice with dielectric-dependent PBE0, 6 runs (111 atoms): 281 to 1,157 s each on 16 vCPUs (AMD EPYC, Intel Xeon).", "melt and quench of the insulator on the channel with PET-MAD, 10 runs (291 atoms): 908 to 3,306 s each on 16 vCPUs (AMD EPYC, Intel Xeon).", "r²SCAN relaxation of the stack in our DFT code, 10 runs (381 atoms): 415 to 918 s each on 16 vCPUs (AMD EPYC, Intel Xeon)."]}